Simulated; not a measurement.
{"formula": "Li2ScNpS4", "space_group": "P2/m", "property": "plasma frequency and Fermi velocity", "method": {"name": "r²SCAN", "program": "The DFT code and BoltzTraP2 26.3.1", "known_error": "In our tests on 28 metals, its plasma frequencies missed the measured ones by 13% in the median and were mostly too high, most of all in the magnets Fe and FeSn, at 1.7 and 2.6 times the measured."}, "notes": ["BoltzTraP2 interpolated the bands from 2610 irreducible k-points. The sums over the Fermi surface are at 300 K, without spin–orbit coupling. The plasma frequency is Drude's, unscreened. All electrons are taken to have one mean free path λ, which isn't calculated. Correlations that make electrons heavier are left out.", "In reality an actinide's 5f bands are much changed by spin–orbit coupling and by correlation, which are left out, so these figures are only a rough guide wherever those bands reach the Fermi level.", "These are the figures of the magnetic order that is given, and can change much with that order.", "The remaining notes are on the crystal's structure and ground state.", "A partly filled 5f shell has several states in r²SCAN, and a calculation can end in one that is up to 0.1 eV per atom above the lowest, with another gap and another ranking of the magnetic orders.", "The ground state's moments on neptunium are the spins alone, without the orbital moments that spin–orbit coupling brings. The real moments on neptunium, and their order, may be quite different, or they may vanish.", "r²SCAN puts the filled 5f levels of neptunium too high and the empty ones too low, which can close a gap, and then makes its magnetic order unreliable.", "r²SCAN can give a metal moments that are too large, or that the real one lacks, and can choose the wrong order."], "caution": "Some of these results are doubtful; see the notes after them.", "values": {"plasma_frequency_eV": 0.3, "rms_fermi_velocity_1e5_m_per_s": 1.89, "resistivity_times_mean_free_path_1e-16_ohm_m2": null, "lowest_plasma_frequency_eV": 0.16, "highest_plasma_frequency_eV": 0.44, "resistivity_times_mean_free_path_along_best_axis_1e-16_ohm_m2": 571, "resistivity_times_mean_free_path_along_worst_axis_1e-16_ohm_m2": null, "spin_polarisation_of_current_percent": 100}, "structure": {"cell": {"a": 6.542, "b": 3.85, "c": 6.697, "beta": 110.02}, "sites": [["Li", "1a", 0, 0, 0], ["Li", "1f", 0, 0.5, 0.5], ["Sc", "1e", 0.5, 0.5, 0], ["Np", "1g", 0.5, 0, 0.5], ["S", "2m", 0.2569, 0, 0.7667], ["S", "2n", 0.2487, 0.5, 0.2305]], "relaxed_in": "r²SCAN", "starting_structure": "a calculated one from the Alexandria database"}, "ground_state": {"method": "r²SCAN", "program": "dft", "energy_above_hull_meV_per_atom": 42, "magnetic_order": "ferromagnetic", "kind_of_order_is_decided_in_this_method": false}, "notes_on_the_results": {"notes": ["The plasma frequency is 0.44 eV along b, 0.21 at 4° from the normal to the ab plane and 0.16 at 4° from a, with a root mean square of 0.30.", "The resistivity times λ is 571 × 10⁻¹⁶ Ω m² along b, 2000 at 10° from the normal to the ab plane and 3400 at 10° from a, with a harmonic mean of 1200. A product of over 999 isn't given as a value, since it is only rough, and the k-mesh's noise can make it far too low.", "The mean plasma frequency is 0.30 eV for the majority spin and 0.00 eV for the minority spin, which add in squares. In these sums the two spins have 0.02 and 0.00 states per eV and atom. With one relaxation time, the current's spin polarisation is 100%, in favour of the majority spin.", "A plasma frequency under 0.2 eV may be mostly the k-mesh's noise.", "In this method it has few carriers, whose number rests on a slight overlap of the bands, so these figures are only rough.", "The remaining notes are on the crystal's structure and ground state.", "The magnetic order is undecided, since the lowest states are too close to rank with confidence.", "The ground state's bands, in r²SCAN, touch or overlap only slightly, and that functional can close a real gap."]}, "run_times": {"this_property": ["r²SCAN single point with band energies, 9 runs (8 atoms, 640 k-points, spin-polarised): from 67 s (bands at 134 k-points) to 2.5 min (bands at 950 k-points) on 16 vCPUs (Intel Xeon), summing to 16 min.", "BoltzTraP2, band interpolation and Boltzmann transport, 4 runs (8 atoms, 6 bands): from 3 s (370 irreducible k-points) to 28 s (2,610 irreducible k-points) on 4 vCPUs (Intel Xeon), summing to 40 s.", "Together these used 4.4 vCPU-hours."]}}